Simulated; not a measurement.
{"formula": "LuP3O9", "space_group": "Cc", "property": "spin–orbit splittings at the band edges", "method": {"name": "r²SCAN with spin–orbit coupling", "program": "dft", "known_error": "In our tests on 11 semiconductors with no atom heavier than tellurium, r²SCAN's split-off energies were typically 5% under the measured ones (in Carrier and Wei, arXiv:cond-mat/0403409), while its gaps are usually too narrow, and its spin splittings have had only one test against measurement (Sakano et al., arXiv:1205.3005)."}, "notes": ["The bands, and so the gap, were made self-consistent with spin–orbit coupling, with no atom moved.", "r²SCAN puts lutetium's filled 4f level too high, so it may form the valence top here or mix into it, where a real crystal's doesn't.", "Coordinates of k are in the reciprocal axes of the conventional cell.", "The remaining notes are on the crystal's structure and ground state.", "The gap in r²SCAN is typically 20 to 30% too narrow, by our tests."], "caution": "The crystal's structure or ground state is in some doubt; see the notes after the results.", "structure": {"cell": {"a": 14.032, "b": 6.687, "c": 9.972, "beta": 127.51}, "sites": [["Lu", "4a", 0, 0.2338, 0], ["P", "4a", 0.1499, 0.4129, 0.8336], ["P", "4a", 0.2574, 0.0778, 0.773], ["P", "4a", 0.3497, 0.3951, 0.6651], ["O", "4a", 0.0626, 0.3226, 0.8542], ["O", "4a", 0.1024, 0.4863, 0.1709], ["O", "4a", 0.1359, -0.0075, 0.1275], ["O", "4a", 0.2291, 0.4289, 0.4798], ["O", "4a", 0.2476, 0.2489, 0.876], ["O", "4a", 0.3213, 0.1828, 0.7037], ["O", "4a", 0.3441, 0.0718, 0.3988], ["O", "4a", 0.3633, 0.4531, 0.285], ["O", "4a", 0.4524, 0.3716, 0.6594]], "relaxed_in": "r²SCAN", "starting_structure": "a calculated one from the Materials Project"}, "values": {"r²SCAN_gap_without_the_coupling_eV": 6.39, "r²SCAN_gap_with_the_coupling_eV": 6.27, "valence_top_at": "near k = (0.08, 0.08, 0)", "conduction_bottom_at": "Γ", "valence_spin_splitting_meV": 13, "valence_spin_splitting_coefficient_α_eV_Å": 0.09, "conduction_spin_splitting_meV": 0, "conduction_spin_splitting_coefficient_α_eV_Å": "under 0.05"}, "ground_state": {"method": "r²SCAN", "program": "dft", "energy_above_hull_meV_per_atom": 11, "magnetic_order": "none"}, "notes_on_the_results": {"notes": ["Without the coupling, neither edge is a threefold level that lies clear of the other bands, so no split-off energy is given.", "Spins at the valence edge: the band's two branches lie 13 meV apart. The edge lies 0.091 Å⁻¹ from Γ, where time reversal makes them meet, and 2.5 meV higher than the band there. Near Γ they part by 2αk, with a linear coefficient α of 0.09 eV Å roughly along [3 0 1], 0.07 along [0 1 0], and next to nothing at right angles to both. The spins mix Rashba's pattern with Dresselhaus's. Their component along any one axis makes up at most 63% of their squared length, with each direction of k weighted by its splitting squared. Rashba's pattern makes up 47% of the spins' squared length, with the same weights.", "Spins at the conduction edge: the band's two branches lie within 1 meV of each other. Near Γ they have no splitting that is linear in k, or one with a coefficient under 0.05 eV Å. The fit gives about 0.006, which is too small to be resolved here.", "The remaining notes are on the crystal's structure and ground state.", "The crystal lies 11 meV per atom above another structure of this formula, one from the Materials Project in space group P2_1/m."]}, "run_times": {"this_property": ["r²SCAN+SOC single point with band energies (26 atoms, 30 k-points, with a search for the band edges over many further k-points): 2.7 min on 16 vCPUs (AMD EPYC)."]}}